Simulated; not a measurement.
{"material": "amorphous SiO₂/largely crystalline HfO₂ with an oxide layer of 50% Sn and 50% Ti, at 10.9×10¹⁴ cations/cm²", "family": "thinner and thicker dipole layers between amorphous silica and largely crystalline hafnia", "design": {"dopant": "Ti", "codopant": "Sn", "share": 50, "cations": 12}, "added_cations_1e14_per_cm2": {"Sn": 5.44, "Ti": 5.44}, "method": "Learned potentials made this structure. NEP89 quenched the two films, and PET-MAD relaxed them, and then, with every mass set to 25 u, melted the middle of the stack at 5000 K, held it at 3200 K for 4.5 ps, cooled it to 1400 K in 9 ps and then to 100 K, and relaxed it. r²SCAN at 500 eV (PAW, Γ point, dipole correction) then relaxed it for up to 12 steps, towards 0.12 eV/Å. Atoms tagged 0 stayed where the potentials put them, and those tagged 2 moved as one body. The undoped stacks' and crystalline oxides' values were calculated beforehand in the DFT code, with the same PAW files. A threshold shift is the vacuum step of a blank, which is the same stack with a layer of HfO₂, less this stack's. The blank's layer has as many cations as this one. What HSE06 adds to the blank is taken from a blank with eight. No cell was tested for whether bonds still join the silica to the hafnia.", "check_against_measurements": "At this dose the method failed its check. With La, Al and Y, mean shifts from the blank were 0.37 V off, where predicting no shift gives 0.29, though the three came out in the measured order. From the stack with no layer, which wasn't the check's zero, they were 0.20 V off. The measured values were interpolated or scaled from other doses, and the other elements and quantities are unchecked at this one. No measured shift was compared for Sn. Measured with Ti alone, in other stacks: about +0.25 V for 1 nm of its oxide (Maeng et al., Applied Physics Letters 96, 082905, 2010).", "limits": "There is no silicon channel, gate metal or fixed charge, and the layer was put at the interface by hand. The potentials have no explicit long-range electrostatics. PET-MAD's energies favour large dipoles more than r²SCAN's do, so it probably exaggerates differences between layers. The slab's free faces can set its gap. The melt's height is fixed by an assumed volume for each oxide, which the added thickness mostly repeats.", "note": "This is one small glass. Its step scatters from glass to glass by 0.6 to 1.2 V, depending on the layer, so only the mean of many is a prediction. A state's shares are as the DFT code divides it among the atoms, and another division would give other shares.", "zero_of_the_shifts": "The blank only adds HfO₂ to HfO₂, which should shift nothing, yet its vacuum step lies 0.41 ± 0.05 V from that of the stack with no layer, for an unknown cause. So the zero of these shifts is unsure by about that much, and those from the blank were mostly more negative than the measured ones. This layer's mean shift is negative from the blank and positive from the stack with no layer, so the calculation doesn't show which way it moves a threshold.", "threshold_shift_of_all_cells_V": {"mean": -0.137, "standard_error": 0.065, "cells": 120, "mean_from_the_stack_with_no_layer": 0.294}, "r2SCAN": {"vacuum_step_hafnia_less_silica_eV": -2.005, "slab_gap_eV": 2.655, "highest_filled_state_shares": {"Si": 0.02, "O": 0.95, "Hf": 0.0, "Sn": 0.0, "Ti": 0.02}, "lowest_empty_state_shares": {"Si": 0.01, "O": 0.54, "Hf": 0.04, "Sn": 0.37, "Ti": 0.04}, "threshold_shift_V": 0.742, "largest_force_left_eV_per_angstrom": 0.222, "dopants": {"Sn": {"effective_coordination_number": 5.06, "oxygen_bond_angstrom": 2.05, "share_of_its_oxygens_on_Si": 0.19, "share_of_its_oxygens_on_Hf": 0.42}, "Ti": {"effective_coordination_number": 4.19, "oxygen_bond_angstrom": 1.854, "share_of_its_oxygens_on_Si": 0.36, "share_of_its_oxygens_on_Hf": 0.28}}, "Si_O_Si_bridges": 41, "oxygens_on_one_Si": 14, "O_O_bonds": 0}, "structure_from_the_learned_potentials": {"cell_angstrom": [10.5, 10.5, 30.0], "elements": "Si Si O O Si O Si O Si Si O O O O O O Si O O Si O O Si O O O O O Si O O O O Si O O Si Si O O Si O Si Si O O Si Si O O O O O O Si O O O O O O O Si O O Si O Si Si O O Si O O O Hf Hf O Hf Hf O Hf Hf O O O O O O Hf O O O O O O O O O Hf Hf O O O Hf Hf O O O Hf O O O O Hf O Hf O O Hf Hf O Hf Hf Hf Hf O O O O O Hf O Hf O O O O O Hf O O O Hf Sn O O O O O O Sn O O O O Sn Sn O O Ti O Sn O Ti O Ti O O O O Ti O O Ti Ti O Sn O O", "tags": "101011110001111000100001101100000001100111100011101010011100011000010001112212221112122122111221222121121112122221211122121121211122221121211122111111111111111111111111111111111111", "positions_angstrom": [[9.841, 4.756, 10.901], [3.743, 7.962, 6.057], [6.99, 8.757, 12.233], [6.683, 7.696, 7.952], [7.285, 8.456, 10.673], [1.13, 7.773, 9.391], [3.267, 7.536, 12.533], [2.7, 5.607, 9.066], [7.82, 4.75, 7.11], [2.595, 2.684, 7.386], [5.491, 1.182, 6.223], [2.67, 0.775, 12.322], [3.22, 2.26, 14.941], [3.818, 8.921, 11.886], [6.587, 9.638, 9.796], [7.615, 5.301, 8.628], [2.109, 6.927, 8.366], [10.08, 1.79, 8.222], [3.814, 6.309, 11.634], [6.416, 6.373, 8.836], [4.412, 10.348, 8.185], [3.906, 3.559, 7.705], [4.159, 0.345, 6.649], [9.343, 7.745, 13.771], [1.629, 7.613, 12.558], [9.396, 4.462, 6.946], [5.319, 0.743, 15.847], [4.678, 0.639, 10.691], [6.806, 7.455, 6.34], [1.114, 6.364, 7.234], [6.284, 1.548, 8.719], [2.072, 2.208, 8.822], [2.573, 7.153, 5.204], [4.028, 4.717, 8.826], [5.128, 5.672, 8.173], [10.498, 3.558, 10.007], [9.972, 7.613, 9.427], [6.64, 1.864, 7.154], [7.368, 5.939, 6.084], [0.457, 5.042, 12.094], [1.056, 0.891, 12.236], [9.772, 6.068, 9.932], [6.027, 0.916, 14.414], [9.496, 8.738, 6.412], [3.752, 9.564, 5.757], [1.523, 3.654, 6.713], [4.068, 0.014, 12.053], [0.56, 2.146, 9.465], [4.384, 4.172, 10.333], [0.493, 5.216, 5.017], [10.085, 5.841, 16.6], [6.892, 3.44, 6.877], [0.524, 2.233, 12.986], [9.544, 8.254, 7.973], [1.056, 6.641, 5.642], [8.911, 8.41, 10.408], [6.547, 7.012, 10.325], [0.592, 1.042, 10.668], [3.296, 7.754, 7.621], [2.926, 1.389, 6.495], [8.011, 1.134, 6.757], [5.116, 0.223, 13.276], [4.342, 4.793, 11.859], [10.473, 7.84, 5.459], [5.292, 7.533, 5.724], [9.605, 1.288, 6.728], [10.063, 10.273, 6.347], [5.498, 0.261, 9.356], [0.107, 3.94, 6.009], [7.954, 8.522, 5.87], [10.096, 2.412, 5.62], [2.993, 3.78, 14.529], [1.993, 2.799, 17.439], [8.54, 9.414, 21.202], [1.959, 4.173, 23.166], [8.678, 0.672, 24.548], [7.12, 2.473, 19.34], [4.677, 7.678, 22.973], [3.432, 0.674, 24.558], [6.093, 2.424, 23.448], [2.57, 10.208, 17.183], [4.378, 7.762, 20.839], [1.924, 2.499, 19.628], [9.929, 4.176, 22.962], [0.586, 2.53, 21.237], [9.928, 0.675, 22.966], [4.728, 2.427, 24.924], [5.791, 9.396, 21.353], [4.678, 0.678, 22.97], [0.845, 5.924, 23.448], [2.945, 7.775, 19.279], [5.906, 4.133, 19.443], [8.601, 0.145, 19.003], [9.927, 7.675, 22.963], [1.958, 7.676, 23.168], [9.092, 4.167, 14.313], [9.976, 2.427, 24.922], [7.536, 9.425, 24.972], [7.535, 5.92, 24.977], [7.069, 9.376, 19.745], [6.093, 9.424, 23.45], [3.348, 1.029, 19.139], [8.615, 2.3, 20.729], [2.285, 2.424, 24.983], [9.773, 7.722, 20.872], [9.777, 0.542, 20.752], [0.607, 5.972, 21.19], [2.286, 9.425, 24.982], [0.584, 9.339, 21.209], [3.43, 7.674, 24.56], [7.207, 0.674, 23.156], [4.678, 4.182, 22.972], [1.958, 0.674, 23.17], [5.814, 7.649, 19.374], [0.845, 2.424, 23.451], [5.855, 2.479, 21.327], [9.682, 4.157, 20.734], [5.847, 5.929, 21.301], [9.977, 9.42, 24.922], [8.682, 7.671, 24.549], [1.927, 6.059, 19.553], [7.534, 2.422, 24.971], [4.554, 0.824, 20.862], [7.11, 5.871, 19.592], [0.844, 9.423, 23.451], [2.203, 9.749, 19.092], [7.208, 4.174, 23.158], [3.191, 4.304, 19.277], [2.209, 5.709, 17.384], [3.37, 9.625, 20.811], [7.204, 7.672, 23.164], [3.43, 4.174, 24.559], [9.976, 5.922, 24.919], [8.681, 4.172, 24.547], [3.317, 6.0, 21.072], [8.355, 4.242, 19.137], [4.727, 5.925, 24.934], [0.39, 7.573, 18.985], [2.284, 5.925, 24.979], [4.521, 4.225, 20.924], [0.793, 0.732, 19.374], [8.569, 5.901, 21.032], [4.729, 9.427, 24.928], [6.09, 5.922, 23.455], [9.452, 7.508, 17.517], [9.762, 3.338, 16.797], [3.768, 7.298, 14.037], [1.394, 4.203, 14.879], [0.605, 4.262, 19.134], [3.717, 4.878, 15.533], [8.563, 4.231, 11.783], [2.885, 6.891, 15.755], [4.708, 2.863, 17.388], [5.834, 4.683, 12.472], [6.662, 2.276, 13.791], [6.685, 9.22, 17.639], [3.586, 1.338, 16.701], [8.378, 4.706, 16.226], [9.213, 9.164, 16.446], [3.34, 4.06, 12.962], [7.254, 3.969, 13.354], [1.257, 7.938, 15.341], [7.627, 8.594, 14.054], [6.044, 0.685, 19.492], [0.789, 4.149, 17.081], [3.304, 2.522, 21.129], [0.529, 8.413, 13.731], [6.571, 7.644, 15.352], [7.51, 2.006, 17.388], [6.827, 4.681, 15.031], [5.23, 5.785, 17.596], [0.147, 3.92, 13.458], [4.196, 7.986, 16.718], [7.428, 10.485, 14.788], [5.872, 7.564, 17.034], [4.042, 4.494, 17.485], [8.382, 7.737, 19.308], [7.917, 0.141, 16.965], [7.685, 6.299, 17.442], [0.433, 10.124, 13.047]]}, "structure_after_r2SCAN": {"cell_angstrom": [10.5, 10.5, 30.0], "elements": "Si Si O O Si O Si O Si Si O O O O O O Si O O Si O O Si O O O O O Si O O O O Si O O Si Si O O Si O Si Si O O Si Si O O O O O O Si O O O O O O O Si O O Si O Si Si O O Si O O O Hf Hf O Hf Hf O Hf Hf O O O O O O Hf O O O O O O O O O Hf Hf O O O Hf Hf O O O Hf O O O O Hf O Hf O O Hf Hf O Hf Hf Hf Hf O O O O O Hf O Hf O O O O O Hf O O O Hf Sn O O O O O O Sn O O O O Sn Sn O O Ti O Sn O Ti O Ti O O O O Ti O O Ti Ti O Sn O O", "tags": "101011110001111000100001101100000001100111100011101010011100011000010001112212221112122122111221222121121112122221211122121121211122221121211122111111111111111111111111111111111111", "positions_angstrom": [[9.86, 4.812, 10.825], [3.743, 7.962, 6.057], [7.15, 8.92, 12.162], [6.683, 7.696, 7.952], [7.334, 8.5, 10.621], [1.165, 7.814, 9.38], [3.41, 7.689, 12.312], [2.687, 5.588, 9.062], [7.82, 4.75, 7.11], [2.595, 2.684, 7.386], [5.491, 1.182, 6.223], [2.686, 0.684, 12.319], [3.632, 2.456, 14.69], [4.029, 9.029, 11.673], [6.576, 9.653, 9.758], [7.615, 5.301, 8.628], [2.109, 6.927, 8.366], [10.08, 1.79, 8.222], [3.869, 6.44, 11.416], [6.416, 6.373, 8.836], [4.412, 10.348, 8.185], [3.906, 3.559, 7.705], [4.159, 0.345, 6.649], [9.559, 7.703, 13.549], [1.782, 7.82, 12.426], [9.396, 4.462, 6.946], [5.747, 1.043, 15.647], [4.694, 0.806, 10.623], [6.806, 7.455, 6.34], [1.114, 6.364, 7.234], [6.284, 1.548, 8.719], [2.072, 2.208, 8.822], [2.573, 7.153, 5.204], [4.028, 4.717, 8.826], [5.128, 5.672, 8.173], [10.49, 3.553, 10.009], [10.011, 7.64, 9.399], [6.64, 1.864, 7.154], [7.368, 5.939, 6.084], [0.476, 5.106, 12.014], [1.096, 0.93, 12.182], [9.828, 6.085, 9.824], [6.216, 1.18, 14.11], [9.496, 8.738, 6.412], [3.752, 9.564, 5.757], [1.523, 3.654, 6.713], [4.152, 0.115, 11.962], [0.562, 2.16, 9.446], [4.529, 4.21, 10.284], [0.493, 5.216, 5.017], [10.388, 5.913, 16.273], [6.892, 3.44, 6.877], [0.73, 2.318, 12.922], [9.544, 8.254, 7.973], [1.056, 6.641, 5.642], [8.964, 8.433, 10.379], [6.591, 7.047, 10.316], [0.606, 1.046, 10.638], [3.296, 7.754, 7.621], [2.926, 1.389, 6.495], [8.011, 1.134, 6.757], [5.204, 0.38, 13.164], [4.492, 4.972, 11.724], [10.473, 7.84, 5.459], [5.292, 7.533, 5.724], [9.605, 1.288, 6.728], [10.063, 10.273, 6.347], [5.5, 0.278, 9.332], [0.107, 3.94, 6.009], [7.954, 8.522, 5.87], [10.096, 2.412, 5.62], [3.346, 3.974, 14.311], [2.568, 3.206, 17.083], [9.0, 9.912, 20.64], [2.409, 4.657, 22.622], [9.128, 1.156, 24.004], [7.443, 2.921, 18.798], [5.127, 8.162, 22.429], [3.882, 1.158, 24.014], [6.542, 2.908, 22.903], [2.847, 10.556, 16.822], [4.823, 8.193, 20.337], [2.382, 2.934, 19.196], [10.379, 4.66, 22.418], [0.982, 2.988, 20.756], [10.378, 1.159, 22.422], [5.178, 2.912, 24.38], [6.25, 9.874, 20.807], [5.127, 1.162, 22.426], [1.295, 6.408, 22.904], [3.348, 8.189, 18.851], [6.385, 4.621, 19.002], [9.013, 0.632, 18.372], [10.376, 8.159, 22.419], [2.408, 8.16, 22.624], [9.295, 4.111, 14.148], [10.426, 2.911, 24.378], [7.986, 9.909, 24.428], [7.985, 6.404, 24.433], [7.523, 9.817, 19.184], [6.542, 9.908, 22.906], [3.766, 1.401, 18.676], [9.014, 2.8, 20.118], [2.735, 2.908, 24.439], [10.205, 8.171, 20.288], [10.182, 1.044, 20.196], [1.022, 6.456, 20.69], [2.736, 9.909, 24.438], [1.042, 9.775, 20.563], [3.88, 8.158, 24.016], [7.657, 1.158, 22.612], [5.128, 4.666, 22.428], [2.407, 1.158, 22.626], [6.252, 8.124, 18.858], [1.295, 2.908, 22.907], [6.308, 2.91, 20.776], [10.105, 4.584, 20.19], [6.278, 6.443, 20.767], [10.427, 9.904, 24.378], [9.131, 8.155, 24.005], [2.365, 6.466, 19.102], [7.984, 2.906, 24.427], [5.008, 1.236, 20.344], [7.51, 6.363, 18.955], [1.294, 9.908, 22.907], [2.528, 10.112, 18.737], [7.658, 4.658, 22.613], [3.62, 4.737, 18.858], [2.626, 6.055, 17.003], [3.801, 10.058, 20.371], [7.654, 8.156, 22.62], [3.88, 4.658, 24.015], [10.426, 6.406, 24.375], [9.13, 4.656, 24.003], [3.75, 6.44, 20.623], [8.748, 4.655, 18.334], [5.177, 6.409, 24.39], [0.804, 7.94, 18.404], [2.734, 6.409, 24.435], [4.964, 4.697, 20.424], [1.204, 1.233, 18.9], [9.0, 6.292, 20.36], [5.179, 9.911, 24.384], [6.54, 6.406, 22.911], [9.909, 7.787, 16.868], [10.38, 3.359, 16.436], [3.942, 7.479, 13.809], [1.768, 4.42, 14.686], [1.038, 4.653, 18.711], [4.142, 5.081, 15.208], [8.51, 4.433, 11.638], [3.158, 7.324, 15.558], [5.224, 3.186, 17.182], [5.924, 5.044, 12.441], [6.71, 2.561, 13.464], [7.077, 9.665, 17.127], [4.004, 1.648, 16.49], [8.715, 4.622, 16.147], [9.389, 9.422, 15.744], [3.466, 4.187, 12.723], [7.385, 4.254, 13.213], [1.327, 8.13, 15.308], [8.037, 8.896, 13.878], [6.476, 1.125, 18.924], [1.199, 4.424, 16.655], [3.765, 2.943, 20.663], [0.642, 8.535, 13.598], [6.689, 8.0, 14.905], [7.939, 2.562, 16.789], [7.161, 4.899, 14.941], [5.608, 6.21, 17.244], [0.407, 4.003, 13.412], [4.493, 8.449, 16.4], [7.717, 10.869, 14.34], [6.205, 7.992, 16.61], [4.513, 4.82, 17.058], [8.85, 8.232, 18.747], [8.226, 0.608, 16.405], [8.059, 6.796, 16.923], [0.333, 10.234, 12.993]]}, "run_times": ["melt and quench of 2 cells with the learned potential PET-MAD, 64 runs (180 atoms): 2,502 to 6,397 s each on 4 vCPUs (AMD EPYC, Intel Xeon).", "r²SCAN relaxation, 127 runs (180 atoms): 124 to 801 s each on 16 vCPUs (AMD EPYC, Intel Xeon).", "HSE06 single point, 4 runs (180 atoms): 538 to 1,555 s each on 16 vCPUs (AMD EPYC, Intel Xeon)."]}